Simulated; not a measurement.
{"formula": "YCuGa2", "space_group": "Cmcm", "property": "electric field gradients and quadrupole couplings", "method": {"name": "r²SCAN", "program": "dft", "known_error": "In our tests on 74 crystals, 83 quadrupole couplings of various elements lay typically 10% from the measured ones, and within 25% four times in five, though small ones can be far off."}, "notes": ["The gradients are for atoms at rest. Vzz is the tensor's principal value of largest size. A coupling is the size of eQVzz/h, for the isotope's tabulated quadrupole moment Q (Stone, IAEA, INDC(NDS)-0833, 2021)."], "caution": "Some of these results are doubtful; see the notes after them.", "values": {"sites": {"Y": {"Vzz_1e21_V_per_m2": -0.56, "asymmetry": 0.1}, "Cu": {"Vzz_1e21_V_per_m2": 1.22, "asymmetry": 0.66, "Vzz_axis": "along c", "isotope": "63Cu", "quadrupole_coupling_size_MHz": 6.51, "highest_NQR_line_MHz": 3.49}, "Ga": {"Vzz_1e21_V_per_m2": 3.99, "asymmetry": 0.0, "isotope": "69Ga", "quadrupole_coupling_size_MHz": 16.5, "highest_NQR_line_MHz": 8.26}}}, "structure": {"cell": {"a": 4.29, "b": 10.048, "c": 6.525}, "sites": [["Y", "4c", 0, 0.088, 0.25], ["Cu", "4c", 0, 0.7963, 0.25], ["Ga", "8f", 0, 0.3731, 0.0538]], "relaxed_in": "r²SCAN", "starting_structure": "a calculated one from the Alexandria database"}, "ground_state": {"method": "r²SCAN", "program": "dft", "energy_above_hull_meV_per_atom": 40, "magnetic_order": "none"}, "notes_on_the_results": {"notes": ["By Löwdin's projections, Cu's d orbitals hold 9.67 electrons, and dxy + dx²−y² − (dxz + dyz)/2 − dz² is 0.00, with z along the axis of Vzz. These counts move charge from anions to cations, so they compare only between sites with like neighbours, and to about 0.03 electron. A positive imbalance makes Vzz more positive, but uneven p orbitals, which aren't counted, often outweigh it.", "At Y and Ga, a coarser mesh of k-points may change the gradient by up to a quarter, or by 0.04 × 10²¹ V/m² where it is small.", "The remaining notes are on the crystal's structure and ground state.", "The crystal lies 40 meV per atom above another structure of this formula, one built by analogy with a form of CeCuGa₂, in space group Cmcm too but with its atoms arranged differently."]}, "run_times": {"this_property": ["r²SCAN single point with electric field gradients, 2 runs (8 atoms): 10 s (1,350 k-points) and 17 s (3,000 k-points) on 16 vCPUs (AMD EPYC).", "r²SCAN single point (8 atoms, 600 k-points): 44 s on 4 vCPUs (Intel Xeon).", "Together these used 10 vCPU-minutes."]}}